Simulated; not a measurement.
{"what": "Modifying a surface, as before an etch: O replaced by 2 F, on bare monoclinic HfO₂(-111)", "coverage": "14 exchanges in the cell, which is 10.7 per nm², or 14/3 for each (1×1) cell of the unreconstructed face", "series": "The coverage changes, through 1, 2, 4, 7, 9 and 14 in the cell.", "method": "Plane-wave PAW DFT in our DFT code, with a smooth cutoff centred on 570 eV, a Γ-centred 2×2 mesh, a dipole correction, and Gaussian smearing of 0.02 eV, extrapolated to zero. Slabs and gases were relaxed in r²SCAN+rVV10. RPBE, rev-vdW-DF2 and HSE06 are single points on the r²SCAN+rVV10 structures and lattice, and of those only rev-vdW-DF2 has dispersion. The cell keeps the untreated lattice, so a modified layer can be strained. Energies have no zero-point, thermal or spin–orbit terms, and none is a barrier. Each slab's energy had a search for lower electronic states, spin-polarised ones included (a lighter one in HSE06). Each gas is the lowest of a few shapes, in each functional's own lowest spin, which needn't be the measured ground state.", "starting_surface": "Hf₃₆O₇₂, over 131.0 Å². The slab was cut from the bulk crystal, with 3 trilayers, of which the lowest is held. Its back is bare and relaxed.", "search": "Basin hopping with short anneals, on the learned potentials PET-MAD-XS and PET-MAD-S (1.6), which have no spin, tried 13,482 structures, with the added atoms on the surface, in its bonds and beneath it. From the lowest, 200 more were tried on another learned potential. The lowest structures on like materials were also tried here, first on a learned potential. The surface's own atoms could move, but none was added or lost beyond the exchange, which fixes only the net composition. A structure didn't count if a molecule had come off, if two like added atoms had bonded, if one lay among the held atoms, or if it stood over 6 Å above the starting top. DFT calculated 20 of them and relaxed 14, with PET-MAD-S choosing the optimiser's steps. The lowest in this cell needn't be the real surface's form, nor one that it can reach.", "known_errors": "This surface's values haven't been checked against measurements. On elemental metals, r²SCAN+rVV10 overbound 14 measured adatoms by a mean 12% of their bonds (0.41 eV), and RPBE erred by 5%. Against nine measured enthalpies of reactions among main-group gases, the bare electronic energies were off by a mean 2% (0.16 eV) in r²SCAN+rVV10, 8% in RPBE, 5% in rev-vdW-DF2 and 2% in HSE06. Against four of tungsten's fluorides, which also lack spin–orbit coupling, r²SCAN+rVV10 overbound by a mean 7% (0.9 eV). Removal energies haven't been checked against measurements, and aren't etch rates. They can jump by several eV between coverages, with how well the hole heals. Of about 1,600 whose remaining atoms another calculation also reached, a fifth were over 10% lower with the rest in its lowest known form. RPBE's removal energies can be far below the others'. In one test each on Si, TiN and HfO₂, relaxing the slabs in RPBE at its own volume raised them by 1, 5 and 19% (up to 0.65 eV), which closed under a fifth of that difference. A second search, twice as hard and from another seed, ended over 0.05 eV a cell above or below the first in 3 of 78 plain overlayers, and in 33 of 76 rebuilt layers. Those 33 differed by a median 3% of the mean reaction energy (0.04 eV), and four by over 10%. On the same structures and one k-point, VASP differed from our DFT code by a mean 0.7% in both 173 reaction energies (0.01 eV) and 100 removal energies (0.03 eV). Lower structures can still have been missed. A rebuilt layer's shift of levels depends on the structure that its search ended in, which all the methods share. In 76 such layers a second search moved it by a mean 22% (0.24 eV) in r²SCAN+rVV10, and by up to 2 eV, with a change of sign. It moved 78 plain overlayers' shifts by a mean 4%, and seven of those by 0.05 to 0.5 eV.", "lowest_structure_in_r²SCAN+rVV10": "Back bonds broken in the cell, besides those of the atoms that were exchanged: 1. Added atoms that lie beneath a neighbour: 9. Atoms other than H, N, O, S and halogens that lie over 1.2 Å from the starting places that they best match: 2 Hf (up to 2.6 Å; 2 lifted by over 1.5 Å, and at most 2.4).", "reaction_energies_eV (negative is downhill)": [{"reaction": "O(surface) + 2 HF(g) → 2 F(surface) + H₂O(g)", "mean_from_the_starting_surface": {"r²SCAN+rVV10": -1.69, "RPBE": -1.2, "rev-vdW-DF2": -1.44, "HSE06": -1.44}, "methods_on_its_sign": "they agree", "mean_from_9_to_14_in_the_cell": {"r²SCAN+rVV10": -1.28, "RPBE": -0.94, "rev-vdW-DF2": -1.08, "HSE06": -1.08}}, {"reaction": "O(surface) + F₂(g) → 2 F(surface) + 1/2 O₂(g)", "mean_from_the_starting_surface": {"r²SCAN+rVV10": -4.83, "RPBE": -4.24, "rev-vdW-DF2": -4.44, "HSE06": -4.64}, "methods_on_its_sign": "they agree"}], "taking_off_an_atom": {"about": "The energy to take one atom of the surface into the gas, alone or with ligands from within 5 Å. PET-MAD-S ranked up to 12 unlike atoms that have enough within that reach, mostly with only their own and the nearest others, and DFT relaxed what the easiest of those left behind. That had no further search, so each value is an upper bound on its reaction's energy in this cell. A lone atom was taken from a modified site. Bonds and moves are net changes, since a like atom can drop into the hole. Only these products were tried.", "from_this_surface": [{"leaves_as": "HfF₄(g)", "its_unpaired_electrons_in_r²SCAN+rVV10": 0, "energy_eV": {"r²SCAN+rVV10": 3.48, "RPBE": 1.4, "rev-vdW-DF2": 2.77, "HSE06": 2.55}, "methods_on_the_sign": "they agree", "bonds_cut": {"Hf–F": 4}, "its_ligands": "It had 4 of its 4 ligands already.", "atoms_tried": 12, "largest_move_of_the_rest_Å": 0.66}]}, "the_modified_layer": {"about": "All in r²SCAN+rVV10, as means over each group. For the surface's own atoms, two numbers are the values before and after the modification. Bonds are judged by distance. A back bond joins two of the starting surface's atoms, other than H and terminal groups, and counts as broken once it's 25% longer or another atom has gone into it. ICOHP (more negative for a stronger covalent bond, and not a bond energy) and the bond order ICOBI come from our DFT code's own, still provisional projection, and compare only between bonds of the same elements. Bader's charges are left out where their basins are in doubt. Löwdin's depend on the projection, and show only trends.", "added_atoms": [{"atoms": "10 F, bonded to 2 Hf", "height_over_those_Å": 0.87, "Bader_charge_e": -0.74, "Löwdin_charge_e": -0.42, "F–Hf": {"length_Å": 2.104, "range_Å": [2.01, 2.26], "ICOHP_eV": -4.17, "ICOBI": 0.43}}, {"atoms": "7 F, bonded to 1 Hf", "height_over_those_Å": 1.2, "Bader_charge_e": -0.68, "Löwdin_charge_e": -0.41, "F–Hf": {"length_Å": 1.891, "range_Å": [1.87, 1.95], "ICOHP_eV": -7.34, "ICOBI": 0.88}}, {"atoms": "6 F, bonded to 2 Hf, with at least one of those over 0.6 Å above it", "height_over_those_Å": 0.06, "Bader_charge_e": -0.76, "Löwdin_charge_e": -0.45, "F–Hf": {"length_Å": 2.114, "range_Å": [2.06, 2.24], "ICOHP_eV": -4.08, "ICOBI": 0.41}}, {"atoms": "3 F, bonded to 3 Hf, with at least one of those over 0.6 Å above it", "height_over_those_Å": -0.25, "Bader_charge_e": -0.79, "Löwdin_charge_e": -0.46, "F–Hf": {"length_Å": 2.286, "range_Å": [2.12, 2.41], "ICOHP_eV": -2.65, "ICOBI": 0.26}}, {"atoms": "2 F, bonded to 3 Hf", "height_over_those_Å": -0.18, "Bader_charge_e": -0.78, "Löwdin_charge_e": -0.42, "F–Hf": {"length_Å": 2.208, "range_Å": [2.08, 2.29], "ICOHP_eV": -3.04, "ICOBI": 0.29}}], "lowest_and_highest_added_atom_over_the_starting_top_Å": [-2.45, 2.91], "mean_distance_to_the_nearest_like_added_atom_Å": {"F": 2.51}, "the_surface's_atoms": [{"atoms": "4 Hf, bonded to 1 F of the added atoms", "rise_Å": -0.03, "Bader_charge_e": [2.73, 2.75], "change_of_Löwdin_charge_e": 0.04, "back_bonds_an_atom": {"before": 7.0, "kept": 6.0, "lost_in_the_exchange": 1.0}, "kept_back_bonds": {"to": "O", "length_Å": [2.146, 2.128], "ICOHP_eV": [-4.38, -4.58], "ICOBI": [0.513, 0.539]}}, {"atoms": "3 Hf, bonded to 2 F of the added atoms", "rise_Å": -0.12, "Bader_charge_e": [2.69, 2.76], "change_of_Löwdin_charge_e": 0.09, "back_bonds_an_atom": {"before": 6.7, "kept": 5.0, "lost_in_the_exchange": 1.7}, "kept_back_bonds": {"to": "O", "length_Å": [2.175, 2.119], "ICOHP_eV": [-4.15, -4.58], "ICOBI": [0.503, 0.548]}}, {"atoms": "1 Hf, bonded to 3 F of the added atoms", "rise_Å": -0.1, "Bader_charge_e": [2.69, 2.77], "change_of_Löwdin_charge_e": 0.0, "back_bonds_an_atom": {"before": 6.0, "kept": 4.0, "lost_in_the_exchange": 2.0}, "kept_back_bonds": {"to": "O", "length_Å": [2.132, 2.061], "ICOHP_eV": [-4.72, -5.29], "ICOBI": [0.615, 0.628]}}, {"atoms": "3 Hf, bonded to 4 F of the added atoms", "rise_Å": 0.14, "Bader_charge_e": [2.69, 2.82], "change_of_Löwdin_charge_e": 0.11, "back_bonds_an_atom": {"before": 6.0, "kept": 3.3, "lost_in_the_exchange": 2.7}, "kept_back_bonds": {"to": "O", "length_Å": [2.093, 2.149], "ICOHP_eV": [-4.94, -4.43], "ICOBI": [0.616, 0.528]}}, {"atoms": "2 Hf, bonded to 5 F of the added atoms", "rise_Å": 0.25, "Bader_charge_e": [2.69, 2.84], "change_of_Löwdin_charge_e": 0.18, "back_bonds_an_atom": {"before": 6.0, "kept": 3.0, "lost_in_the_exchange": 3.0}, "kept_back_bonds": {"to": "O", "length_Å": [2.207, 2.139], "ICOHP_eV": [-3.96, -4.41], "ICOBI": [0.492, 0.525]}}, {"atoms": "1 Hf, bonded to 6 F of the added atoms", "rise_Å": -0.08, "Bader_charge_e": [2.69, 2.87], "change_of_Löwdin_charge_e": 0.25, "back_bonds_an_atom": {"before": 7.0, "kept": 2.0, "lost_in_the_exchange": 5.0}, "kept_back_bonds": {"to": "O", "length_Å": [2.274, 2.149], "ICOHP_eV": [-3.06, -4.33], "ICOBI": [0.348, 0.528]}}, {"atoms": "1 lifted Hf, bonded to 6 F of the added atoms", "rise_Å": 2.19, "Bader_charge_e": [2.69, 2.87], "change_of_Löwdin_charge_e": 0.32, "back_bonds_an_atom": {"before": 6.0, "kept": 0.0, "lost_in_the_exchange": 6.0}}, {"atoms": "1 lifted Hf, bonded to 7 F of the added atoms", "rise_Å": 2.45, "Bader_charge_e": [2.69, 2.89], "change_of_Löwdin_charge_e": 0.32, "back_bonds_an_atom": {"before": 6.0, "kept": 0.0, "broken": 1.0, "lost_in_the_exchange": 5.0}}], "broken_back_bonds_in_the_cell": 1}, "levels_eV": {"about": "The edges are the highest filled and lowest empty levels on the mesh, from the vacuum over the top face. The whole slab's are often states of its untreated back. They are a thin slab's, which may be surface states, and aren't the bulk's ionisation energy or electron affinity.", "edges": {"r²SCAN+rVV10": {"before": {"whole_slab": [-6.84, -2.36]}, "after": {"whole_slab": [-8.88, -4.42]}}, "HSE06": {"before": {"whole_slab": [-7.53, -1.91]}, "after": {"whole_slab": [-9.74, -4.13]}}}, "rise_of_the_vacuum_level_over_the_held_atoms'_potential": {"r²SCAN+rVV10": 2.04, "RPBE": 1.98, "rev-vdW-DF2": 1.91, "HSE06": 2.21}}, "other_structures": {"others_that_r²SCAN+rVV10_relaxed_to_within_0.01_to_0.2_eV_a_cell": 2}, "structure": {"about": "Relaxed in r²SCAN+rVV10, in Cartesian Å, and without its 39 deepest atoms.", "cell": [[11.87, 0.0, 0.0], [-4.945, 11.033, 0.0], [0.0, 0.0, 28.0]], "added": ["F 0.31 8.96 13.69", "F 7.15 9.61 13.61", "F -2.38 9.65 12.54", "F 4.67 0.32 12.18", "F -1.38 3.77 12.12", "F 5.83 8.13 11.78", "F -0.59 7.35 11.65", "F 4.84 3.62 11.54", "F 5.88 10.75 11.42", "F 1.91 4.83 11.27", "F -3.45 7.83 11.22", "F 3.32 6.85 11.01", "F 1.31 9.60 10.94", "F 8.17 3.42 10.90", "F 1.34 0.04 10.76", "F 6.49 6.00 10.75", "F 0.31 2.52 10.64", "F 3.27 1.68 10.33", "F -1.28 9.07 10.08", "F 5.83 1.51 9.94", "F -0.01 5.11 9.70", "F 6.50 9.05 9.66", "F 4.23 5.24 9.54", "F -3.12 7.50 8.80", "F -0.06 0.53 8.71", "F 2.57 0.04 8.54", "F 0.51 10.00 8.32", "F -0.24 2.97 8.32"], "others": ["Hf -0.44 9.48 12.06", "Hf 7.48 9.44 11.78", "Hf -1.53 3.58 10.26", "O -2.37 5.51 10.14", "O 4.02 9.16 10.11", "Hf 5.05 7.34 9.98", "O 9.61 1.65 9.97", "Hf 4.55 3.19 9.72", "Hf -1.16 7.05 9.67", "Hf 2.09 5.72 9.59", "Hf 5.08 10.75 9.52", "O 0.92 7.42 9.45", "Hf 7.68 2.12 9.31", "Hf 1.54 1.70 9.27", "Hf 7.68 5.38 9.20", "Hf 2.22 9.03 9.16", "O 6.41 3.82 9.10", "O 2.45 3.63 8.96", "O 7.98 0.06 8.84", "O 3.31 7.30 8.59", "O 8.88 3.65 8.54", "O 6.14 6.63 8.35", "O -1.11 6.61 7.65", "O 4.43 2.76 7.63", "O 5.08 10.17 7.57", "O 1.63 5.57 7.34", "O 7.25 1.94 7.24", "O 1.68 1.86 7.13", "O 8.04 5.57 7.09", "O 2.43 9.19 7.04", "O -3.94 9.29 7.04", "Hf 2.78 3.76 6.80", "Hf -2.83 7.53 6.70", "Hf 8.39 0.11 6.70", "O 9.68 1.70 6.64", "O 4.06 5.34 6.61", "O -1.51 9.07 6.61", "Hf 2.94 7.16 6.49", "Hf -2.72 10.85 6.48", "Hf 8.54 3.57 6.47", "Hf 5.98 5.96 6.31", "Hf -0.29 2.26 6.24", "Hf 0.38 9.61 6.23", "O 4.23 0.40 6.21", "O -1.38 4.13 6.16", "O 4.86 7.77 6.16", "Hf -0.11 5.73 6.09", "Hf 5.46 2.04 6.05", "Hf 6.16 9.37 6.03", "O 6.51 3.98 5.75", "O 0.90 7.62 5.74", "O 0.22 0.32 5.69", "O 1.05 3.85 5.51", "O 6.64 0.17 5.49", "O 7.29 7.48 5.47"]}, "run_times": ["r²SCAN+rVV10 relaxation of the starting surface in our DFT code, with other functionals' single points (108 atoms): 774 s on 16 vCPUs (AMD EPYC).", "r²SCAN+rVV10 relaxations of a gas in our DFT code, with other functionals' single points, 5 runs (2 to 5 atoms): 143 to 1,851 s each on 8 vCPUs (AMD EPYC).", "relaxations with the treatment undone, on the learned potential PET-MAD-S (1.6): 129 s on 16 vCPUs (AMD EPYC).", "HSE06 single points in our DFT code, from r²SCAN+rVV10's states, 2 runs (108 to 122 atoms): 64 to 102 s each on one H200.", "basin hopping on the learned potentials PET-MAD-XS and PET-MAD-S (1.6), 2 runs (122 atoms): 2,387 to 3,213 s each on 16 vCPUs (AMD EPYC, Intel Xeon).", "random changes to structures, with no calculation: 9 s on 4 vCPUs (AMD EPYC).", "relaxations with a learned potential, and not DFT, 2 runs (122 atoms): 1 to 36 s each on one shared H100.", "r²SCAN+rVV10 relaxations of a coverage's candidates in our DFT code, with other functionals' single points (122 atoms): 2,616 s on 16 vCPUs (AMD EPYC).", "r²SCAN+rVV10 relaxations of the surfaces that products leave behind, in our DFT code, with other functionals' single points (117 atoms): 1,294 s on 16 vCPUs (AMD EPYC)."]}